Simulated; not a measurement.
{"formula": "Fe3P", "space_group": "I-4", "property": "the elastic constants, and the bulk, shear and Young's moduli", "method": {"name": "small strains, starting from the crystal as relaxed in BLYP", "program": "our DFT code", "run_in": "BLYP", "as_run": ["Our DFT code strained the relaxed crystal, in BLYP."], "in_general": "The cell is strained slightly along each independent direction, its atoms are relaxed, and the elastic constants are read from the stresses, in the ground state's own method and magnetic order. The moduli are Hill's means for a dense polycrystal at 0 K. They say how a perfect crystal gives at first, and nothing of when it yields or breaks. Our DFT code, VASP or ABINIT gives the forces and stresses, and our own scripts fit the constants to them. Outside our DFT code they also relax the atoms, and they correct VASP's stress for its cutoff."}, "notes": ["Our DFT code strained the relaxed crystal, in BLYP."], "values": {"bulk_modulus_in_GPa": 152, "shear_modulus_in_GPa": 55, "Young's_modulus_in_GPa": 148}, "structure": {"cell": {"a": 9.217, "c": 4.445}, "sites": [["Fe", "8g", 0.0325, 0.1368, 0.2413], ["Fe", "8g", 0.0777, 0.6057, 0.0172], ["Fe", "8g", 0.1663, 0.72, 0.4892], ["P", "8g", 0.0476, 0.21, 0.7455]], "relaxed_in": "BLYP", "starting_structure": "a calculated one from the Materials Project"}, "notes_on_the_results": {"notes": ["Elastic constants in GPa (atoms relaxed under strains of about 2%, x along a and y in the plane of a and b): C₁₁ = 198, C₁₂ = 136, C₁₃ = 119, C₃₃ = 226, C₄₄ = 69.6, C₆₆ = 71.3, C₁₆ = 10.2.", "A polycrystal, by Hill's mean: bulk modulus 152 GPa, shear modulus 55.1 GPa, Young's modulus 148 GPa, Poisson's ratio 0.34."]}, "run_times": {"this_calculation": ["Our DFT code, BLYP relaxation in a fixed cell for the elastic constants, 5 runs (16 atoms, 11×11×11 k-mesh, spin-polarised): from 3.6 min (3 steps) to 80 min (6 steps) on 16 vCPUs, summing to 2.5 h."]}}